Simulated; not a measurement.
{"formula": "Ga2O3", "space_group": "R-3c", "property": "a dopant's or impurity's charge states, levels and formation energy", "of": {"defect": "interstitial Pd"}, "series": ["Guests between the atoms in Ga2O3 (R-3c)", "Pd between the atoms in different crystals"], "results": {"r²SCAN": {"method": {"name": "r²SCAN supercell at one k-point, searched from several starting structures in PBEsol, corrected for its size, and set against HSE06's band edges, with the energies of the states that are stable or nearly so from a larger supercell of 190 atoms", "program": "VASP 6.6.1 for the supercells and the alignment of the band edges, and our DFT code for the host's permittivities, gap in HSE06 and competing phases, with our own scripts for the search, the relaxations and the size correction", "known_error": "As it's run here, against 10 measured levels of interstitials (all in Si or Ge), this method was 0.08 eV off on average, or 7% of the gap (18% at worst), where guessing mid-gap is 27% off. Any that it didn't find in the gap (2) count as at its edge. That passed our mark. As it's run here, against 33 measured levels of 4d and 5d metals on a site (21 in Si or Ge), this method was 0.18 eV off on average, or 14% of the gap (35% at worst), and mostly too high, where guessing mid-gap is 26% off. Any that it didn't find in the gap (5) count as at its edge. That passed our mark. The tests of the method as it's run here weren't blind: the calculation, and our rules for which values count, were refined after results on those cases had been seen, though nothing was fitted to them. Formation energies were checked only for 8 interstitial 3d metals in Si, and were 0.43 eV (16%) from measured ones on average, and mostly too low.", "formation_energies": "They are VASP's, all lowered by 0.23 eV, which is our DFT code's difference from it on single points at a charge of +2, each with its own elements. That is because VASP's PAW files here are lighter."}, "values": {"host_band_gap_in_HSE06_eV": 4.64, "stable_charges": [4, 3, 2, 1, 0], "further_charges_may_be_stable": true, "transition_levels": [{"charges": "+4/+3", "above_valence_band_eV": 1.81, "below_conduction_band_eV": 2.83}, {"charges": "+3/+2", "above_valence_band_eV": 2.08, "below_conduction_band_eV": 2.56}, {"charges": "+2/+1", "above_valence_band_eV": 3.38, "below_conduction_band_eV": 1.26}, {"charges": "+1/0", "above_valence_band_eV": 3.52, "below_conduction_band_eV": 1.11}], "formation_energy_with_fermi_level_at_valence_band_top_eV": {"+4": -4.07, "+3": -2.26, "+2": -0.18, "+1": 3.21, "0": 6.73, "-1": 12.24}, "formation_energy_with_fermi_level_in_mid_gap_eV": 4.46, "growth_for_these_energies": {"favours_the_defect": "most", "chemical_potentials_from_elements_at_0_K_eV": {"Pd": 0.0}, "in_equilibrium_with": ["elemental Pd"]}, "unpaired_electrons": {"+4": 0, "+3": 1, "+2": 2, "+1": 1, "0": 0}, "capture_of_a_carrier": {"charge_before": 3, "captures": "electron", "zero_phonon_line_eV": 2.56, "relaxation_energy_eV": 1.22, "mean_phonon_energy_meV": 72, "huang_rhys_factor": 16.8, "classical_barrier_to_nonradiative_capture_eV": 0.37, "emission_peak_if_radiative_eV": 1.34, "emission_width_at_300_K_eV": 0.74}}, "bader_charges": {"method": "Bader's partition of r²SCAN's density in our DFT code, on VASP's structures and spins, in units of e. They are usually much smaller than formal charges.", "by_the_cell's_charge": {"+4": {"guest": 1.45, "nearest_neighbours": [{"element": "O", "count": 6, "mean_charge": -1.15, "in_the_perfect_crystal": -1.34}]}, "+3": {"guest": 1.12, "nearest_neighbours": [{"element": "Ga", "count": 2, "mean_charge": 1.98, "in_the_perfect_crystal": 2.01}, {"element": "O", "count": 6, "mean_charge": -1.21, "in_the_perfect_crystal": -1.34}]}, "+2": {"guest": 0.87, "nearest_neighbours": [{"element": "Ga", "count": 2, "mean_charge": 1.96, "in_the_perfect_crystal": 2.01}, {"element": "O", "count": 6, "mean_charge": -1.26, "in_the_perfect_crystal": -1.34}]}, "+1": {"guest": 0.48, "nearest_neighbours": [{"element": "Ga", "count": 2, "mean_charge": 1.92, "in_the_perfect_crystal": 2.01}, {"element": "O", "count": 6, "mean_charge": -1.29, "in_the_perfect_crystal": -1.34}]}, "0": {"guest": 0.03, "nearest_neighbours": [{"element": "Ga", "count": 4, "mean_charge": 1.91, "in_the_perfect_crystal": 2.01}, {"element": "O", "count": 4, "mean_charge": -1.28, "in_the_perfect_crystal": -1.34}]}}}, "second_code": {"method": "Our DFT code repeated the stable states in r²SCAN as single points on VASP's structures and spins, with its own PAW files and its own energies of the elements. It then searched each for a lower electronic state, with the spin free and the atoms held. The structures, the band edges, any change in a larger supercell and any hydrogen-like estimate are taken from the first calculation, so those aren't checked.", "levels_above_valence_band": {"(+4/+3)": {"VASP_eV": 1.81, "dft_eV": 1.84, "difference_as_percent_of_the_gap": 0.6}, "(+3/+2)": {"VASP_eV": 2.08, "dft_eV": 2.11, "difference_as_percent_of_the_gap": 0.7}, "(+2/+1)": {"VASP_eV": 3.38, "dft_eV": 3.4, "difference_as_percent_of_the_gap": 0.4}, "(+1/0)": {"VASP_eV": 3.52, "dft_eV": 3.56, "difference_as_percent_of_the_gap": 0.8}}, "formation_energy_from_the_elements_in_mid_gap": {"VASP_eV": 4.69, "dft_eV": 4.46, "difference_as_percent": -4.9}, "search_by_charge": {"+4": "It found no state more than 0.05 eV lower.", "+3": "It found no state more than 0.05 eV lower.", "+2": "It found no state more than 0.05 eV lower.", "+1": "It found no state more than 0.05 eV lower.", "0": "It found no state more than 0.05 eV lower."}}, "g0w0": {"method": "Our DFT code ran G₀W₀ from r²SCAN, without spin–orbit coupling, on the host's own cell, with a k-mesh of 3×3×3, and on the defect's closed shells, with the supercell's 80 sites and one k-point. A closed shell's quasiparticle gives the level with the atoms held, and our own code corrects that for the cell's size, taking its charge as a point. VASP's energy of the relaxation that follows is added where an electron leaves, and subtracted where one arrives. A level that takes several electrons at once is the mean of its steps. These levels weren't converged in the cell's size or checked against measurements, and a d or f level can depend strongly on the functional from which G₀W₀ starts.", "host's_gap_eV": 5.32, "levels": {"(+4/+3)": {"r²SCAN's_level_as_percent_of_HSE06's_gap": 39, "no_value_in_G₀W₀": "A run gave no result."}, "(+1/0)": {"r²SCAN's_level_as_percent_of_HSE06's_gap": 76, "G₀W₀'s_level_above_its_valence_band_eV": 3.79, "as_percent_of_its_gap": 71, "steps": [{"from_charge": 0, "to_charge": 1, "G₀W₀'s_level_with_the_atoms_held_eV": 2.33, "r²SCAN's_relaxation_energy_eV": 1.52, "change_in_a_larger_supercell_eV": -0.05}]}}}}, "HSE06": {"method": {"name": "HSE06 supercell at one k-point, with the atoms relaxed from where r²SCAN left them after a search in PBEsol, and corrected for its size, with r²SCAN's changes of energy in a larger supercell of 190 atoms", "program": "Our DFT code, after the semilocal runs in VASP 6.6.1, with our own scripts for the search, the relaxations and the size correction", "known_error": "As it's run here, against 9 measured levels of interstitials (all in Si or Ge), this method was 0.13 eV off on average, or 12% of the gap (28% at worst), where guessing mid-gap is 26% off. Any that it didn't find in the gap (2) count as at its edge. That missed our pass mark, since it lacked over a fifth of the levels. It gave no value for 1 more. As it's run here, against 33 measured levels of 4d and 5d metals on a site (21 in Si or Ge), this method was 0.12 eV off on average, or 10% of the gap (32% at worst), and mostly too high, where guessing mid-gap is 26% off. Any that it didn't find in the gap (6) count as at its edge. That passed our mark. The tests of the method as it's run here weren't blind: the calculation, and our rules for which values count, were refined after results on those cases had been seen, though nothing was fitted to them."}, "values": {"host_band_gap_eV": 4.64, "stable_charges": [4, 3, 2, 1, 0], "further_charges_may_be_stable": true, "transition_levels": [{"charges": "+4/+3", "above_valence_band_eV": 1.62, "below_conduction_band_eV": 3.02}, {"charges": "+3/+2", "above_valence_band_eV": 1.96, "below_conduction_band_eV": 2.68}, {"charges": "+2/+1", "above_valence_band_eV": 3.31, "below_conduction_band_eV": 1.33}, {"charges": "+1/0", "above_valence_band_eV": 3.67, "below_conduction_band_eV": 0.97}], "capture_of_a_carrier": {"charge_before": 3, "captures": "electron", "zero_phonon_line_eV": 2.68, "relaxation_energy_eV": 1.41, "mean_phonon_energy_meV": 76, "huang_rhys_factor": 18.6, "classical_barrier_to_nonradiative_capture_eV": 0.29, "emission_peak_if_radiative_eV": 1.27, "emission_width_at_300_K_eV": 0.81}}, "second_code": {"method": "For a random sample, VASP repeated this study in HSE06 with its own PAW files, from the same structures of r²SCAN's, which it relaxed. It shares the host's gap, the step from the supercell's k-point to the valence-band top, the permittivity and r²SCAN's changes in a larger supercell. It tried only the spins that r²SCAN had, and made no search for a lower state.", "levels_above_valence_band": {"(+4/+3)": {"dft_eV": 1.62, "VASP_eV": 1.6, "difference_as_percent_of_the_gap": -0.5}, "(+3/+2)": {"dft_eV": 1.96, "VASP_eV": 1.94, "difference_as_percent_of_the_gap": -0.5}, "(+2/+1)": {"dft_eV": 3.31, "VASP_eV": 3.31, "difference_as_percent_of_the_gap": 0.1}, "(+1/0)": {"dft_eV": 3.67, "VASP_eV": 3.66, "difference_as_percent_of_the_gap": -0.2}}, "formation_energy_from_the_elements_in_mid_gap": {"dft_eV": 4.27, "VASP_eV": 4.36, "difference_as_percent": 2.1}}}, "DD-RSH-CAM": {"method": {"name": "DD-RSH-CAM supercell at one k-point, with the atoms relaxed from where r²SCAN left them after a search in PBEsol, and corrected for its size, with r²SCAN's changes of energy in a larger supercell of 190 atoms", "program": "Our DFT code, after the semilocal runs in VASP 6.6.1, with our own scripts for the search, the relaxations and the size correction", "known_error": "As it's run here, against 9 measured levels of interstitials (all in Si or Ge), this method was 0.23 eV off on average, or 20% of the gap (54% at worst), and mostly too high, where guessing mid-gap is 26% off. Any that it didn't find in the gap (2) count as at its edge. That missed our pass mark, since it lacked over a fifth of the levels. It gave no value for 1 more. As it's run here, against 31 measured levels of 4d and 5d metals on a site (21 in Si or Ge), this method was 0.17 eV off on average, or 13% of the gap (32% at worst), and mostly too high, where guessing mid-gap is 25% off. Any that it didn't find in the gap (6) count as at its edge. That passed our mark. It gave no value for 2 more. The tests of the method as it's run here weren't blind: the calculation, and our rules for which values count, were refined after results on those cases had been seen, though nothing was fitted to them."}, "values": {"host_band_gap_eV": 5.89, "stable_charges": [4, 3, 2, 1, 0], "further_charges_may_be_stable": true, "transition_levels": [{"charges": "+4/+3", "above_valence_band_eV": 2.26, "below_conduction_band_eV": 3.64}, {"charges": "+3/+2", "above_valence_band_eV": 2.51, "below_conduction_band_eV": 3.38}, {"charges": "+2/+1", "above_valence_band_eV": 4.28, "below_conduction_band_eV": 1.61}, {"charges": "+1/0", "above_valence_band_eV": 4.87, "below_conduction_band_eV": 1.02}], "capture_of_a_carrier": {"charge_before": 3, "captures": "electron", "zero_phonon_line_eV": 3.38, "relaxation_energy_eV": 1.52, "mean_phonon_energy_meV": 78, "huang_rhys_factor": 19.4, "classical_barrier_to_nonradiative_capture_eV": 0.57, "emission_peak_if_radiative_eV": 1.86, "emission_width_at_300_K_eV": 0.85}}, "second_code": {"method": "For a random sample, VASP repeated this study in DD-RSH-CAM with its own PAW files, from the same structures of r²SCAN's, which it relaxed. It shares the host's gap, the step from the supercell's k-point to the valence-band top, the permittivity and r²SCAN's changes in a larger supercell. It tried only the spins that r²SCAN had, and made no search for a lower state.", "levels_above_valence_band": {"(+4/+3)": {"dft_eV": 2.26, "VASP_eV": 2.2, "difference_as_percent_of_the_gap": -1.1}, "(+3/+2)": {"dft_eV": 2.51, "VASP_eV": 2.45, "difference_as_percent_of_the_gap": -1.0}, "(+2/+1)": {"dft_eV": 4.29, "VASP_eV": 4.25, "difference_as_percent_of_the_gap": -0.6}, "(+1/0)": {"dft_eV": 4.87, "VASP_eV": 4.83, "difference_as_percent_of_the_gap": -0.7}}}}}, "agreement": "The functionals r²SCAN, HSE06 and DD-RSH-CAM agree that this defect can turn positive (a donor level), and that it is stable at a charge of +4, +3, +2, +1 and 0. A level counts here however deep it is, and needn't dope the crystal. Further charges may be stable in each. Of the levels that can be compared, (+1/0) differs most: r²SCAN, HSE06 and DD-RSH-CAM put it 76%, 79% and 83% of the way up their gaps, and differ by 7% of the gap. These results aren't independent: the hybrids start from r²SCAN's structures and spins, or from each other's, and try no other charge, and r²SCAN takes HSE06's band edges.", "formation_energy_from_the_elements_in_mid_gap": {"about": "The guest comes from its element at 0 K, and any atom that it replaces returns to its own, so no compound limits their chemical potentials. The Fermi level is in the middle of HSE06's gap, and each method has its own lowest charge there. The elements have r²SCAN's structures and magnetic orders in each method, but for weak moments and moves worth under 0.05 eV, and any change that r²SCAN found in a larger supercell is added in each. Unless it's noted otherwise, the r²SCAN and rev-vdW-DF2 values are VASP's, shifted by our DFT code's difference from it on single points in r²SCAN. The HSE06 value comes from the same code and supercells as its levels, with no dispersion forces. The rev-vdW-DF2 value comes from single points in VASP on r²SCAN's structures and spins, at each charge within 0.5 eV of the lowest in r²SCAN. HSE06's and rev-vdW-DF2's formation energies haven't been checked against measurements. HSE06's value rests on elemental Pd, and a hybrid is poorly suited to a metal with partly filled d bands. The shift of VASP's values is 0.23 eV downwards.", "r²SCAN": {"program": "VASP, shifted towards our DFT code", "charge": 2, "energy_eV": 4.46}, "HSE06": {"program": "our DFT code", "charge": 2, "energy_eV": 4.27, "by_charge_with_fermi_level_at_valence_band_top_eV": {"+4": -3.95, "+3": -2.33, "+2": -0.37, "+1": 2.93, "0": 6.6}}, "rev-vdW-DF2": {"program": "VASP, shifted towards our DFT code", "charge": 2, "energy_eV": 4.71}, "agreement": {"on_the_sign": "they agree", "spread_eV": 0.44, "spread_as_percent_of_the_mean_size": 10}}, "explaining_quantities": {"about": "These are for the first supercell, and the charges that came out stable, except those whose energy is only an estimate. Each functional relaxes from the last one's structure, and stops once it's predicted to gain under 8 meV more (16 in r²SCAN, after its first step), so distances may be a few hundredths of an Å off its own minimum, or still the last one's. One k-point can split bonds that should be equal, by as much as 6% for a soft centre in a narrow gap, and so a splitting of that size doesn't show a real distortion. A guest's move off its site may be false too. Orbitals are Kohn–Sham ones at the supercell's one k-point, which misses the band edges, and count from that functional's own valence-band top with no correction for the cell's charge, so they aren't transition levels. The nearest atoms needn't all be bonded.", "host_band_edges_on_r²SCAN's_structure_with_the_mean_potentials_aligned": {"r²SCAN": {"valence_band_top_eV": 0.0, "conduction_band_bottom_eV": 3.54}, "HSE06": {"valence_band_top_eV": -0.8, "conduction_band_bottom_eV": 3.83}}, "host_static_permittivity_in_r²SCAN_principal_values": [12.3, 12.3, 18.1], "r²SCAN": {"moments_and_shares": "within VASP's atomic spheres", "by_charge": {"+4": {"nearest_atoms_Å": {"O": [1.94, 1.94, 1.94, 2.05, 2.05, 2.05], "Ga": [2.39]}, "largest_move_of_a_host_atom_Å": 1.95, "the_cell's_moment_μB": 0, "highest_filled_orbital": {"eV": -0.16, "percent_on_the_guest": 6}, "lowest_empty_orbital": {"eV": 2.38, "percent_on_the_guest": 52}}, "+3": {"nearest_atoms_Å": {"O": [2.01, 2.01, 2.02, 2.02, 2.17, 2.17], "Ga": [2.39, 2.39]}, "largest_move_of_a_host_atom_Å": 0.44, "the_cell's_moment_μB": 1, "moment_on_the_guest_μB": 0.55, "highest_filled_orbital": {"eV": 1.34, "percent_on_the_guest": 48}, "lowest_empty_orbital": {"eV": 2.34, "percent_on_the_guest": 53}}, "+2": {"nearest_atoms_Å": {"O": [2.15, 2.15, 2.15, 2.15, 2.15, 2.15], "Ga": [2.35, 2.35]}, "largest_move_of_a_host_atom_Å": 0.41, "the_cell's_moment_μB": 2, "moment_on_the_guest_μB": 1.2, "highest_filled_orbital": {"eV": 1.5, "percent_on_the_guest": 51}, "lowest_empty_orbital": {"eV": 3.19, "percent_on_the_guest": 64}}, "+1": {"nearest_atoms_Å": {"O": [2.17, 2.17, 2.17, 2.17, 2.35, 2.35], "Ga": [2.29, 2.29]}, "largest_move_of_a_host_atom_Å": 0.36, "the_cell's_moment_μB": 1, "moment_on_the_guest_μB": 0.7, "highest_filled_orbital": {"eV": 2.76, "percent_on_the_guest": 69}, "lowest_empty_orbital": {"eV": 3.81, "percent_on_the_guest": 70}}, "0": {"nearest_atoms_Å": {"O": [2.07, 2.2, 2.23, 2.51], "Ga": [2.32, 2.38, 2.38, 2.41]}, "largest_move_of_a_host_atom_Å": 0.73, "the_cell's_moment_μB": 0, "highest_filled_orbital": {"eV": 2.3, "percent_on_the_guest": 70}, "lowest_empty_orbital": {"eV": 4.4, "percent_on_the_guest": 8}}}}, "HSE06": {"moments_and_shares": "Hirshfeld's and Voronoi's, in our DFT code", "by_charge": {"+4": {"nearest_atoms_Å": {"O": [1.92, 1.92, 1.92, 2.02, 2.02, 2.02], "Ga": [2.39]}, "largest_move_of_a_host_atom_Å": 1.96, "the_cell's_moment_μB": 0, "highest_filled_orbital": {"eV": -0.17, "percent_on_the_guest": 3}, "lowest_empty_orbital": {"eV": 3.83, "percent_on_the_guest": 46}}, "+3": {"nearest_atoms_Å": {"O": [1.99, 1.99, 2.0, 2.0, 2.15, 2.15], "Ga": [2.4, 2.4]}, "largest_move_of_a_host_atom_Å": 0.45, "the_cell's_moment_μB": 1, "moment_on_the_guest_μB": 0.56, "highest_filled_orbital": {"eV": 1.32, "percent_on_the_guest": 38}, "lowest_empty_orbital": {"eV": 3.9, "percent_on_the_guest": 48}}, "+2": {"nearest_atoms_Å": {"O": [2.13, 2.13, 2.13, 2.13, 2.13, 2.13], "Ga": [2.36, 2.36]}, "largest_move_of_a_host_atom_Å": 0.42, "the_cell's_moment_μB": 2, "moment_on_the_guest_μB": 1.24, "highest_filled_orbital": {"eV": 1.49, "percent_on_the_guest": 41}, "lowest_empty_orbital": {"eV": 4.75, "percent_on_the_guest": 59}}, "+1": {"nearest_atoms_Å": {"O": [2.16, 2.16, 2.16, 2.16, 2.33, 2.33], "Ga": [2.3, 2.3]}, "largest_move_of_a_host_atom_Å": 0.37, "the_cell's_moment_μB": 1, "moment_on_the_guest_μB": 0.7, "highest_filled_orbital": {"eV": 2.69, "percent_on_the_guest": 58}, "lowest_empty_orbital": {"eV": 5.55, "percent_on_the_guest": 65}}, "0": {"nearest_atoms_Å": {"O": [2.05, 2.18, 2.2, 2.5], "Ga": [2.32, 2.37, 2.39, 2.42]}, "largest_move_of_a_host_atom_Å": 0.7, "the_cell's_moment_μB": 0, "highest_filled_orbital": {"eV": 2.29, "percent_on_the_guest": 60}, "lowest_empty_orbital": {"eV": 5.54, "percent_on_the_guest": 5}}}}, "DD-RSH-CAM": {"moments_and_shares": "Hirshfeld's and Voronoi's, in our DFT code", "by_charge": {"+4": {"nearest_atoms_Å": {"O": [1.91, 1.92, 1.91, 2.02, 2.02, 2.02]}, "largest_move_of_a_host_atom_Å": 1.97, "the_cell's_moment_μB": 0, "highest_filled_orbital": {"eV": -0.21, "percent_on_the_guest": 1}, "lowest_empty_orbital": {"eV": 5.31, "percent_on_the_guest": 47}}, "+3": {"nearest_atoms_Å": {"O": [1.98, 1.98, 1.98, 1.98, 2.14, 2.14], "Ga": [2.4, 2.4]}, "largest_move_of_a_host_atom_Å": 0.45, "the_cell's_moment_μB": 1, "moment_on_the_guest_μB": 0.6, "highest_filled_orbital": {"eV": 1.13, "percent_on_the_guest": 34}, "lowest_empty_orbital": {"eV": 5.44, "percent_on_the_guest": 49}}, "+2": {"nearest_atoms_Å": {"O": [2.12, 2.12, 2.12, 2.12, 2.12, 2.12], "Ga": [2.36, 2.36]}, "largest_move_of_a_host_atom_Å": 0.42, "the_cell's_moment_μB": 2, "moment_on_the_guest_μB": 1.32, "highest_filled_orbital": {"eV": 1.2, "percent_on_the_guest": 35}, "lowest_empty_orbital": {"eV": 6.7, "percent_on_the_guest": 60}}, "+1": {"nearest_atoms_Å": {"O": [2.16, 2.16, 2.16, 2.16, 2.32, 2.32], "Ga": [2.3, 2.3]}, "largest_move_of_a_host_atom_Å": 0.36, "the_cell's_moment_μB": 1, "moment_on_the_guest_μB": 0.74, "highest_filled_orbital": {"eV": 2.7, "percent_on_the_guest": 57}, "lowest_empty_orbital": {"eV": 7.03, "percent_on_the_guest": 2}}, "0": {"nearest_atoms_Å": {"O": [2.06, 2.18, 2.2, 2.51], "Ga": [2.33, 2.37, 2.4, 2.42]}, "largest_move_of_a_host_atom_Å": 0.69, "the_cell's_moment_μB": 0, "highest_filled_orbital": {"eV": 2.38, "percent_on_the_guest": 60}, "lowest_empty_orbital": {"eV": 6.88, "percent_on_the_guest": 5}}}}}, "structure": {"host": {"relaxed_in": "r²SCAN", "relaxed_by": "our DFT code", "cell": {"a": 4.986, "c": 13.444}, "sites": [["Ga", "12c", 0, 0, 0.1446], ["O", "18e", 0.3036, 0, 0.25]], "starting_structure": "a measured one from the Crystallography Open Database"}, "defect_in_r²SCAN": {"supercell_vectors_Å": [[-4.986, -8.635, 0.0], [-9.971, 0.0, 0.0], [-4.986, -2.878, -8.962]], "the_16_nearest_atoms_from_the_guest_by_charge_Å": {"+4": [["O", -1.56, 0.09, 1.15], ["O", 0.7, -1.4, 1.15], ["O", 0.86, 1.31, 1.15], ["O", 1.63, 0.03, -1.24], ["O", -0.84, 1.4, -1.24], ["O", -0.79, -1.43, -1.24], ["Ga", 0.0, 0.0, -2.39], ["Ga", 0.0, 0.0, 2.69], ["Ga", -2.53, 1.48, 0.15], ["Ga", -0.01, -2.93, 0.15], ["Ga", 2.55, 1.46, 0.15], ["O", 1.47, -2.85, -1.29], ["O", 1.74, 2.69, -1.29], ["O", -3.2, 0.15, -1.29], ["Ga", 2.54, -1.45, 1.85], ["Ga", -0.02, 2.92, 1.85]], "+3": [["O", -0.81, 1.47, -1.11], ["O", 0.81, -1.47, 1.11], ["O", -0.86, -1.43, -1.13], ["O", 0.86, 1.43, 1.13], ["O", 1.78, -0.05, -1.23], ["O", -1.78, 0.05, 1.23], ["Ga", -0.05, -0.01, 2.39], ["Ga", 0.05, 0.01, -2.39], ["Ga", -0.02, 2.98, 0.31], ["Ga", 0.02, -2.98, -0.31], ["Ga", 2.59, -1.47, 0.28], ["Ga", -2.59, 1.47, -0.28], ["Ga", -2.58, -1.49, 0.34], ["Ga", 2.58, 1.49, -0.34], ["O", -3.21, -0.15, -1.09], ["O", 3.21, 0.15, 1.09]], "+2": [["O", 0.94, 1.51, 1.2], ["O", -0.94, -1.51, -1.2], ["O", -1.78, 0.06, 1.2], ["O", -0.84, 1.57, -1.2], ["O", 0.84, -1.57, 1.19], ["O", 1.78, -0.06, -1.2], ["Ga", 0.0, 0.0, 2.35], ["Ga", 0.0, 0.0, -2.35], ["Ga", 2.56, 1.49, -0.31], ["Ga", -2.56, -1.49, 0.31], ["Ga", 0.01, -2.96, -0.31], ["Ga", -0.01, 2.96, 0.31], ["Ga", 2.57, -1.48, 0.31], ["Ga", -2.57, 1.47, -0.31], ["O", 3.22, 0.14, 1.1], ["O", -3.22, -0.15, -1.1]], "+1": [["O", 0.84, -1.62, 1.17], ["O", -0.85, 1.62, -1.17], ["O", 0.96, 1.54, 1.19], ["O", -0.97, -1.54, -1.19], ["Ga", -0.09, 0.0, 2.29], ["Ga", 0.08, 0.0, -2.29], ["O", 1.94, -0.08, -1.32], ["O", -1.94, 0.08, 1.32], ["Ga", 2.55, -1.47, 0.25], ["Ga", 2.55, 1.46, -0.33], ["Ga", -2.56, 1.46, -0.25], ["Ga", -0.02, 2.95, 0.3], ["Ga", 0.01, -2.95, -0.3], ["Ga", -2.55, -1.47, 0.33], ["O", 3.21, 0.14, 1.09], ["O", -3.22, -0.14, -1.09]], "0": [["O", -0.7, 0.96, -1.7], ["O", -1.41, -0.77, 1.5], ["O", 1.57, 0.9, 1.3], ["Ga", 0.45, -0.7, -2.17], ["Ga", -2.18, 0.87, -0.39], ["Ga", 0.5, -0.73, 2.21], ["Ga", 0.47, 2.33, 0.39], ["O", -0.55, -2.16, -1.14], ["O", 2.23, -0.78, -1.13], ["O", -1.31, 2.11, 1.14], ["O", 1.24, -2.25, 1.19], ["Ga", -2.08, -2.13, 0.34], ["Ga", 2.95, 0.79, -0.24], ["O", 1.9, 2.19, -1.07], ["O", -2.82, -0.81, -1.07], ["Ga", -2.04, 0.76, 2.56]]}}}, "notes": {"on all the methods": ["Charges from +4 to −2 were calculated, in a supercell of 80 atoms whose images lie 10.0 Å apart. There, at one mean-value k-point, away from Γ, VASP relaxed 142 defect structures with PBEsol, and then, with r²SCAN, the best at each charge that the defect held. A relaxation stops, often at its first step in the second functional, once it is predicted to gain under 4 meV more in the first or 8 meV in the second (16 after its first step), and that gain is counted. One that runs out of steps may have up to 50 meV left. The size correction (after Kumagai and Oba) uses a static permittivity of 12.3 to 18.1 by axis. Of the structures in PBEsol, 104 began from random places, at charges of +4, +3, +2, +1 and 0. An earlier best structure at each such charge was also relaxed further in PBEsol, towards a tolerance of 0.2 meV. Where PBEsol left other forms near the best there, the lowest few were relaxed in r²SCAN too. Last, nine in PBEsol began from the best structure of a nearby charge. That stage found no clearly lower state that is counted. Since the first supercell's size can decide between close structures, two more of them, at charges of +3 and +1, were relaxed in r²SCAN in a larger one too. No clearly lower state came of that.", "No charge more positive than +4 was calculated, though it may reach one, so a level may be missing, and the formation energy too high.", "Only its likeliest places and some random ones were calculated, so a lower one may have been missed.", "A guest that takes a host atom's site, and leaves that atom between the others, can count as this defect too, but the search often misses such forms. The values aren't compared with those of the two as separate defects, which may cost less.", "At a charge of +4 it has in effect taken one Ga's site in the first supercell, so the atom without a site is the host's.", "Only the nearest neighbours are listed, so longer bonds may be left out.", "Every value leaves out spin–orbit coupling, which in r²SCAN hardly changes the host's gap.", "The host was relaxed with its symmetry kept. On a coarser k-mesh that both codes took, VASP's gap with the supercell's PAW files differs from our DFT code's in HSE06 by −0.019 eV (−0.4%), and in DD-RSH-CAM by −0.041 eV (−0.7%). The conduction-band bottom is set by our DFT code's gap, so depths below it from VASP's cells would change by as much against VASP's own.", "DD-RSH-CAM's share of exact exchange comes from the electronic permittivity in r²SCAN, and wasn't made self-consistent. Fitted to the screening in the random-phase approximation on r²SCAN's bands, its inverse range is 1.53 Å⁻¹.", "The search can still miss a lower structure. In 91 settled defects of a random sample, twelve further random starting structures at each charge that they held lowered the least energy at some Fermi level by over 0.1 eV in 11, in r²SCAN's first supercell. The median of those falls was 0.4 eV (17% of the gap), and the largest 1.9 eV. Counting unstable charges too, 27 of 424 states fell by over 0.1 eV. This record's search had one more round than was tested there, and how often that still misses a structure wasn't measured.", "To scale any error here, 0.1 eV is 2.2% of this crystal's gap in HSE06. The tests and other runs of ours that the methods' notes cite mostly used earlier builds of the programs."], "on r²SCAN": ["Aligned by the mean electrostatic potential, HSE06's valence-band top lies 0.80 eV below r²SCAN's, and its conduction-band bottom 0.29 eV above r²SCAN's, whose gap is 3.54 eV with the supercell's settings. Unless it is said below, a deep level stays put while those edges move, so its depth changes by that edge's shift.", "With r²SCAN, VASP also relaxed the states that are stable or nearly so in a larger supercell, of 190 atoms whose images lie 13.3 Å apart, and corrected them likewise. That changed their energies by +0.07 eV at +4, +0.01 eV at +3, −0.02 eV at +2, −0.04 eV at +1 and −0.09 eV at 0. The results include those changes, while the structures and the relaxation that follows a capture are the first cell's. Any other charge takes the change of the nearest one that was repeated. Counting from the valence-band top, the first cell alone gave (+4/+3) at 1.87 eV; (+3/+2) at 2.11 eV; (+2/+1) at 3.40 eV; (+1/0) at 3.58 eV.", "At a charge of +2, with two unpaired electrons and 60% of the atoms' spin on one Pd, it has 6 O at 2.15 Å and 2 Ga at 2.35 Å. At a charge of +1, with one unpaired electron and 65% of the atoms' spin on one Pd, it has 6 O at 2.17 to 2.35 Å and 2 Ga at 2.29 Å. At a charge of +3, with one unpaired electron and 55% of the atoms' spin on one Pd, it has 6 O at 2.01 to 2.17 Å and 2 Ga at 2.39 Å. At a charge of +4, it has 6 O at 1.94 to 2.05 Å, and one Ga atom has moved 1.9 Å away from it. At a charge of 0, it has 4 O at 2.07 to 2.51 Å and 4 Ga at 2.32 to 2.41 Å, and one O atom has moved 0.7 Å away from it.", "At a charge of +3 the defect can capture an electron from the conduction-band bottom, which frees 2.56 eV. The atoms then move, by 1.8 amu^½ Å in mass-weighted distance, and give 1.22 eV to phonons, so the emission peaks at 1.34 eV. Of that relaxation, 0.33 eV is the correction for the cell's size, mostly for the ions' polarisation beyond it. The motion and its forces are only those within the cell. By the forces that set off that motion, the phonons' mean energy is 72 meV, and so the Huang–Rhys factor is 17. That makes the band 0.70 eV wide at half its height in the cold, and 0.74 eV at 300 K. The two states' parabolas cross 0.37 eV up, which is the classical barrier to capture without light. Any error in HSE06's gap passes into these energies. Stiff modes rule the phonons' mean energy, so the Huang–Rhys factor is a lower bound. This isn't the light of a transition within Pd's own d or f shells, which wasn't calculated. In our tests of an earlier version of this method in GaN, emission peaks were 0.15 to 0.9 eV too low, or 4 to 26% of its gap.", "Where Pd has a partly filled d or f shell, its levels are less sure, since r²SCAN misplaces such a shell.", "These numbers aren't settled, and are only for information. With the Fermi level at the valence-band top, the formation energy came out at 17.95 eV at a charge of −2.", "With the Fermi level less than 1.02 eV above the valence-band top its energy is below zero, so it would form until it had pushed the Fermi level back.", "At a charge of −1, where it isn't stable, the last carriers may be the band's own, which only so small a cell holds near the defect. The size correction reaches 3.2 eV in the first supercell, so the energy at a charge of +4 and +3 is less sure. The charge +1 is stable by only 0.07 eV, which is within this method's error, so it may not be stable at all. HSE06 often makes so wide a gap too narrow, by a few tenths of an eV or, in the widest, by over 2 eV, so levels may lie further from one edge or both than is given, and one just inside the true gap may be missed. The edges' error also passes into the formation energies of charged states, and of those with a shallow or localised carrier.", "The chemical potentials rest on energies at 0 K in r²SCAN, by our DFT code, of the elements, the host and any competing phases, each relaxed within its symmetry and searched for lower magnetic states in small cells. Those phases were picked from lists of known and predicted crystals by earlier calculations and learned potentials' estimates, so one may have been missed. Unmeasured cells that seem to be only the host with a little of the guest weren't counted."], "on HSE06": ["Our DFT code then relaxed the perfect cell and seven of the defect's structures in HSE06, on the same lattice. The perfect cell's atoms hardly moved. The valence-band top and the gap of 4.64 eV are HSE06's by our DFT code for the crystal's own cell, whose atoms were relaxed likewise, but on a k-mesh and with its symmetry kept. That hardly changed the gap.", "At each structure's end our DFT code searched for a lower electronic state, with the net spin free. The atoms were held in that search, so it can miss a state that is lower only once they have moved. For the states that count it found none more than 0.03 eV lower.", "With r²SCAN, VASP also relaxed the states that are stable or nearly so in a larger supercell, of 190 atoms whose images lie 13.3 Å apart, and corrected them likewise. That changed their energies by +0.07 eV at +4, +0.01 eV at +3, −0.02 eV at +2, −0.04 eV at +1 and −0.09 eV at 0. HSE06 wasn't run in that cell, and its energies at those charges are given the same changes. Any other charge takes the change of the nearest one that was repeated.", "As the Fermi level rises through the gap, the defect's charge goes from +4 to +3, then +2, then +1, then 0. (+4/+3) lies 1.62 eV above the valence-band top and 3.02 eV below the conduction-band bottom. (+3/+2) lies 1.96 eV above the valence-band top and 2.68 eV below the conduction-band bottom. (+2/+1) lies 3.31 eV above the valence-band top and 1.33 eV below the conduction-band bottom. (+1/0) lies 3.67 eV above the valence-band top and 0.97 eV below the conduction-band bottom. No negative state was found to be stable in the gap.", "Counting from the valence-band top, the study from r²SCAN's energies, in the same gap, has (+4/+3) at 1.81 eV; (+3/+2) at 2.08 eV; (+2/+1) at 3.38 eV; (+1/0) at 3.52 eV.", "At a charge of +2, with two unpaired electrons and 61% of the atoms' spin on one Pd, it has 6 O at 2.13 Å and 2 Ga at 2.36 Å. At a charge of +3, with one unpaired electron and 55% of the atoms' spin on one Pd, it has 6 O at 1.99 to 2.15 Å and 2 Ga at 2.40 Å. At a charge of +1, with one unpaired electron and 66% of the atoms' spin on one Pd, it has 6 O at 2.16 to 2.33 Å and 2 Ga at 2.30 Å. At a charge of +4, it has 6 O at 1.92 to 2.02 Å, and one Ga atom has moved 2.0 Å away from it. At a charge of 0, it has 4 O at 2.05 to 2.50 Å and 4 Ga at 2.32 to 2.42 Å.", "The defect's own relaxation in HSE06 gained 0.05 eV at +4, 0.04 eV at +3, 0.02 eV at +2, 0.02 eV at +1, 0.03 eV at 0, 0.04 eV at −1 and 0.31 eV at −2.", "At a charge of +3 the defect can capture an electron from the conduction-band bottom, which frees 2.68 eV. The atoms then move, by 1.9 amu^½ Å in mass-weighted distance, and give 1.41 eV to phonons, so the emission peaks at 1.27 eV. Of that relaxation, 0.35 eV is the correction for the cell's size, mostly for the ions' polarisation beyond it. The motion and its forces are only those within the cell. By the forces that set off that motion, the phonons' mean energy is 76 meV, and so the Huang–Rhys factor is 19. That makes the band 0.77 eV wide at half its height in the cold, and 0.81 eV at 300 K. The two states' parabolas cross 0.29 eV up, which is the classical barrier to capture without light. Any error in HSE06's gap passes into these energies. Stiff modes rule the phonons' mean energy, so the Huang–Rhys factor is a lower bound. This isn't the light of a transition within Pd's own d or f shells, which wasn't calculated. This hybrid's light, as it's calculated here, wasn't checked against measurement.", "Where Pd has a partly filled d or f shell, its levels are less sure, since its starting structures and spins come from semilocal functionals, and a hybrid too can misplace such a shell.", "HSE06 often makes so wide a gap too narrow, by a few tenths of an eV or, in the widest, by over 2 eV, so levels may lie further from one edge or both than is given, and one just inside the true gap may be missed."], "on DD-RSH-CAM": ["Our DFT code then relaxed the perfect cell and seven of the defect's structures in DD-RSH-CAM, on the same lattice. The perfect cell's atoms moved by up to 0.01 Å, which gained 0.00 eV, and the defect's structures were given the same moves beforehand. The valence-band top and the gap of 5.89 eV are DD-RSH-CAM's by our DFT code for the crystal's own cell, whose atoms were relaxed likewise, but on a k-mesh and with its symmetry kept. That hardly changed the gap. DD-RSH-CAM's share of exact exchange falls from 100% at short range to 25% at long range, which is the inverse of the crystal's electronic permittivity, and is half way between at 0.3 Å.", "At each structure's end our DFT code searched for a lower electronic state, with the net spin free. The atoms were held in that search, so it can miss a state that is lower only once they have moved. For the states that count it found none more than 0.03 eV lower.", "With r²SCAN, VASP also relaxed the states that are stable or nearly so in a larger supercell, of 190 atoms whose images lie 13.3 Å apart, and corrected them likewise. That changed their energies by +0.07 eV at +4, +0.01 eV at +3, −0.02 eV at +2, −0.04 eV at +1 and −0.09 eV at 0. DD-RSH-CAM wasn't run in that cell, and its energies at those charges are given the same changes. Any other charge takes the change of the nearest one that was repeated.", "As the Fermi level rises through the gap, the defect's charge goes from +4 to +3, then +2, then +1, then 0. (+4/+3) lies 2.26 eV above the valence-band top and 3.64 eV below the conduction-band bottom. (+3/+2) lies 2.51 eV above the valence-band top and 3.38 eV below the conduction-band bottom. (+2/+1) lies 4.28 eV above the valence-band top and 1.61 eV below the conduction-band bottom. (+1/0) lies 4.87 eV above the valence-band top and 1.02 eV below the conduction-band bottom. No negative state was found to be stable in the gap (though the crossing (0/−1) lies only 0.47 eV inside the conduction band).", "Counting from the valence-band top, the study from r²SCAN's energies, in HSE06's gap of 4.6 eV, has (+4/+3) at 1.81 eV; (+3/+2) at 2.08 eV; (+2/+1) at 3.38 eV; (+1/0) at 3.52 eV. That puts (+4/+3) 2.83 eV, (+3/+2) 2.56 eV, (+2/+1) 1.26 eV and (+1/0) 1.11 eV below HSE06's conduction-band bottom.", "At a charge of +2, with two unpaired electrons and 64% of the atoms' spin on one Pd, it has 6 O at 2.12 Å and 2 Ga at 2.36 Å. At a charge of +3, with one unpaired electron and 58% of the atoms' spin on one Pd, it has 6 O at 1.98 to 2.14 Å and 2 Ga at 2.40 Å. At a charge of +1, with one unpaired electron and 68% of the atoms' spin on one Pd, it has 6 O at 2.16 to 2.32 Å and 2 Ga at 2.30 Å. At a charge of +4, it has 6 O at 1.91 to 2.02 Å, and one Ga atom has moved 2.0 Å away from it. At a charge of 0, it has 3 O at 2.06 to 2.20 Å and 4 Ga at 2.33 to 2.42 Å.", "At a charge of −2 it can rearrange, but the best such structure that was found misses being stable by 0.77 eV where it comes nearest: it has 4 Ga at 2.27 to 2.41 Å and 5 O at 2.28 to 2.59 Å, and one O atom has moved 1.3 Å away from it.", "The defect's own relaxation in DD-RSH-CAM gained 0.12 eV at +4, 0.09 eV at +3, 0.05 eV at +2, 0.04 eV at +1, 0.06 eV at 0, 0.07 eV at −1 and 0.39 eV at −2.", "At a charge of +3 the defect can capture an electron from the conduction-band bottom, which frees 3.38 eV. The atoms then move, by 1.9 amu^½ Å in mass-weighted distance, and give 1.52 eV to phonons, so the emission peaks at 1.86 eV. Of that relaxation, 0.35 eV is the correction for the cell's size, mostly for the ions' polarisation beyond it. The motion and its forces are only those within the cell. By the forces that set off that motion, the phonons' mean energy is 78 meV, and so the Huang–Rhys factor is 19. That makes the band 0.81 eV wide at half its height in the cold, and 0.85 eV at 300 K. The two states' parabolas cross 0.57 eV up, which is the classical barrier to capture without light. Any error in DD-RSH-CAM's gap passes into these energies. Stiff modes rule the phonons' mean energy, so the Huang–Rhys factor is a lower bound. This isn't the light of a transition within Pd's own d or f shells, which wasn't calculated. This hybrid's light, as it's calculated here, wasn't checked against measurement.", "Where Pd has a partly filled d or f shell, its levels are less sure, since its starting structures and spins come from semilocal functionals, and a hybrid too can misplace such a shell.", "In our tests on oxides of Zn, Cd or main-group metals, DD-RSH-CAM's gap was usually wider than the measured one, in nine of them by 0.7 eV on average. So this gap may be too wide, and levels may lie nearer one edge or both than is given."]}, "run_times": ["HSE06 single point, with a search for lower states, in our DFT code, 2 runs (80 to 81 atoms): 212 to 392 s each on 8 vCPUs (AMD EPYC).", "HSE06 relaxation, with a search for lower states, in our DFT code, 8 runs (80 to 81 atoms): 111 to 3,221 s each on 8 vCPUs (AMD EPYC, Intel Xeon).", "HSE06 band edges of the host in our DFT code (10 atoms): 11 s on 16 vCPUs (AMD EPYC).", "HSE06 relaxation of the host's own cell in our DFT code (10 atoms): 19 s on 8 vCPUs (AMD EPYC).", "DD-RSH-CAM single point, with a search for lower states, in our DFT code, 2 runs (80 to 81 atoms): 341 to 639 s each on 8 vCPUs (AMD EPYC).", "DD-RSH-CAM relaxation, with a search for lower states, in our DFT code, 8 runs (80 to 81 atoms): 235 to 5,694 s each on 8 vCPUs (AMD EPYC, Intel Xeon).", "DD-RSH-CAM band edges of the host in our DFT code (10 atoms): 16 s on 16 vCPUs (AMD EPYC).", "DD-RSH-CAM relaxation of the host's own cell in our DFT code (10 atoms): 51 s on 8 vCPUs (AMD EPYC).", "DD-RSH-CAM band edges of the host in our DFT code (10 atoms): 34 s on 8 vCPUs (AMD EPYC).", "HSE06 single point of a reference in our DFT code (1 atoms): 21 s on 8 vCPUs (AMD EPYC).", "r²SCAN single point, with a search for lower states, in our DFT code, 6 runs (80 to 81 atoms): 33 to 93 s each on 8 vCPUs (AMD EPYC, Intel Xeon).", "r²SCAN single point of a reference in our DFT code (1 atoms): 3 s on 8 vCPUs (AMD EPYC).", "G₀W₀ of the host in our DFT code (10 atoms): 5 s on 16 vCPUs (AMD EPYC).", "G₀W₀ of a doped supercell in our DFT code, 2 runs (81 atoms): 61 to 128 s each on 16 vCPUs (AMD EPYC, Intel Xeon)."]}